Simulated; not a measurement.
{"material": "amorphous Sc₂Ti₂O₇ on 4H-SiC", "family": "amorphous insulators on GaN and silicon carbide", "design": {"channel": "4H-SiC", "host": "Ti", "guest": "Sc", "share": 0.5, "nitrogen": 0}, "what": "one periodic stack of amorphous Sc₂Ti₂O₇ and 4H-SiC(0001), with two interfaces", "formula": "Sc18Ti18C120H24O75Si120", "method": "Quenched from the melt with the learned potential PET-MAD, and partly relaxed in r²SCAN with the channel's inner planes held. The barriers use this stack's line-up, HSE06 edges for the channel, and dielectric-dependent PBE0 edges for the vibrating glass. The channel is two mirrored halves, whose backs are capped with hydrogen and face each other across a gap.", "check_against_measurements": {"summary": "Barriers for holes were compared with 18 photoemission values from three groups, mostly of simple oxides on GaN. A change of insulator within one group's values was 0.63 eV off, against 1.03 eV for predicting no change, but among the metal oxides alone it was hardly better than predicting no change. Barriers for electrons failed the same check (1.6 eV off, no better than no change), and oxynitrides, the interface's own dipole and the other properties are unchecked.", "properties": {"barrier for holes": {"bar": "missed, with an error in a change of 0.63 eV, where 0.5 was allowed and predicting no change gives 1.03", "least_change_taken_as_resolved": "0.65 eV"}}, "failed": {"barrier for electrons": "an error in a change of 1.63 eV, against a bar of 0.50 and 1.60 for predicting no change"}}, "known_limit": "Against 12 measured cases on GaN and SiC, ten of this method's conduction edges were within about 0.8 eV, as often high as low. MgO's was about 3 eV too low, and that of an oxide of Al and Ti 1.5 eV too high. So a change in the barrier for electrons between insulators was no better than predicting none.", "caveats": ["By our own rule, a cell is partly crystallised if its cations' strongest Bragg peak is over half a perfect crystal's. Glassy ones have 0.15 to 0.4 of it, and some lie between.", "The hybrid's gaps of these glasses can miss those of real films by about 2 eV either way. Silica's is 9.9 eV against a measured 8.9 (Afanas'ev and Stesmans, 2000), and MgO's barriers on GaN are 2.3 eV for holes and 0.1 for electrons, against a measured 1.2 and 2.8 (Supardan and colleagues, 2019)."], "quench_ps": 14.1, "partly_crystallised": false, "strongest_bragg_peak_of_the_cations": 0.355, "barriers_ev": {"electrons": -0.317, "holes": 2.261}, "r2scan_gap_at_one_k_point_ev": 1.745, "largest_force_left_ev_angstrom": 0.073, "structure_from_learned_potential": {"lattice_angstrom": [[9.228, 5.328, 0.0], [-9.228, 5.328, 0.0], [0.0, 0.0, 44.026]], "sites_fractional": [["Si", 0.0006, 0.4979, 0.622], ["Si", 0.1638, 0.8341, 0.6224], ["Si", 0.9951, 0.0015, 0.6225], ["Si", 0.1681, 0.335, 0.6249], ["Si", 0.3346, 0.6668, 0.6229], ["Si", 0.3345, 0.1694, 0.6216], ["Si", 0.4986, 0.5006, 0.6223], ["Si", 0.6686, 0.8353, 0.6225], ["Si", 0.4937, 0.0002, 0.6234], ["Si", 0.6656, 0.3341, 0.6228], ["Si", 0.8338, 0.6661, 0.6233], ["Si", 0.8265, 0.1632, 0.6218], ["C", 0.1671, 0.6669, 0.6088], ["C", 0.3305, 0.0007, 0.6076], ["C", 0.1656, 0.1679, 0.6093], ["C", 0.3321, 0.4997, 0.6083], ["C", 0.4999, 0.8352, 0.6092], ["C", 0.5013, 0.336, 0.6079], ["C", 0.6666, 0.6667, 0.609], ["C", 0.8309, 0.0007, 0.607], ["C", 0.6623, 0.1667, 0.6083], ["C", 0.8334, 0.4994, 0.6086], ["C", 0.9969, 0.8342, 0.6086], ["C", 0.999, 0.3298, 0.609], ["Si", 0.167, 0.6667, 0.5656], ["Si", 0.3329, 0.0001, 0.5652], ["Si", 0.1663, 0.1671, 0.5658], ["Si", 0.3328, 0.4996, 0.5655], ["Si", 0.5, 0.8338, 0.5658], ["Si", 0.5005, 0.3339, 0.5652], ["Si", 0.6667, 0.6667, 0.5656], ["Si", 0.8329, 0.0001, 0.5649], ["Si", 0.6656, 0.1666, 0.5654], ["Si", 0.8332, 0.4998, 0.5655], ["Si", 0.9992, 0.8336, 0.5656], ["Si", 0.0002, 0.3324, 0.5657], ["C", 0.1667, 0.5, 0.5511], ["C", 0.3333, 0.8333, 0.5511], ["C", 0.1667, 1.0, 0.5511], ["C", 0.3333, 0.3333, 0.5511], ["C", 0.5, 0.6667, 0.5511], ["C", 0.5, 0.1667, 0.5511], ["C", 0.6667, 0.5, 0.5511], ["C", 0.8333, 0.8333, 0.5511], ["C", 0.6667, 1.0, 0.5511], ["C", 0.8333, 0.3333, 0.5511], ["C", 0.0, 0.6667, 0.5511], ["C", 0.0, 0.1667, 0.5511], ["Si", 0.1667, 0.5, 0.5081], ["Si", 0.3333, 0.8333, 0.5081], ["Si", 0.1667, 1.0, 0.5081], ["Si", 0.3333, 0.3333, 0.5081], ["Si", 0.5, 0.6667, 0.5081], ["Si", 0.5, 0.1667, 0.5081], ["Si", 0.6667, 0.5, 0.5081], ["Si", 0.8333, 0.8333, 0.5081], ["Si", 0.6667, 1.0, 0.5081], ["Si", 0.8333, 0.3333, 0.5081], ["Si", 0.0, 0.6667, 0.5081], ["Si", 0.0, 0.1667, 0.5081], ["C", 0.1667, 0.6667, 0.4937], ["C", 0.3333, 0.0, 0.4937], ["C", 0.1667, 0.1667, 0.4937], ["C", 0.3333, 0.5, 0.4937], ["C", 0.5, 0.8333, 0.4937], ["C", 0.5, 0.3333, 0.4937], ["C", 0.6667, 0.6667, 0.4937], ["C", 0.8333, 0.0, 0.4937], ["C", 0.6667, 0.1667, 0.4937], ["C", 0.8333, 0.5, 0.4937], ["C", 0.0, 0.8333, 0.4937], ["C", 0.0, 0.3333, 0.4937], ["Si", 0.1667, 0.6667, 0.4509], ["Si", 0.3333, 0.0, 0.4509], ["Si", 0.1667, 0.1667, 0.4509], ["Si", 0.3333, 0.5, 0.4509], ["Si", 0.5, 0.8333, 0.4509], ["Si", 0.5, 0.3333, 0.4509], ["Si", 0.6667, 0.6667, 0.4509], ["Si", 0.8333, 0.0, 0.4509], ["Si", 0.6667, 0.1667, 0.4509], ["Si", 0.8333, 0.5, 0.4509], ["Si", 0.0, 0.8333, 0.4509], ["Si", 0.0, 0.3333, 0.4509], ["C", 1.0, 0.5, 0.4367], ["C", 0.1667, 0.8333, 0.4367], ["C", 0.0, 0.0, 0.4367], ["C", 0.1667, 0.3333, 0.4367], ["C", 0.3333, 0.6667, 0.4367], ["C", 0.3333, 0.1667, 0.4367], ["C", 0.5, 0.5, 0.4367], ["C", 0.6667, 0.8333, 0.4367], ["C", 0.5, 1.0, 0.4367], ["C", 0.6667, 0.3333, 0.4367], ["C", 0.8333, 0.6667, 0.4367], ["C", 0.8333, 0.1667, 0.4367], ["Si", 1.0, 0.5, 0.3937], ["Si", 0.1667, 0.8333, 0.3937], ["Si", 0.0, 0.0, 0.3937], ["Si", 0.1667, 0.3333, 0.3937], ["Si", 0.3333, 0.6667, 0.3937], ["Si", 0.3333, 0.1667, 0.3937], ["Si", 0.5, 0.5, 0.3937], ["Si", 0.6667, 0.8333, 0.3937], ["Si", 0.5, 1.0, 0.3937], ["Si", 0.6667, 0.3333, 0.3937], ["Si", 0.8333, 0.6667, 0.3937], ["Si", 0.8333, 0.1667, 0.3937], ["C", 0.1667, 0.6667, 0.3794], ["C", 0.3333, 0.0, 0.3794], ["C", 0.1667, 0.1667, 0.3794], ["C", 0.3333, 0.5, 0.3794], ["C", 0.5, 0.8333, 0.3794], ["C", 0.5, 0.3333, 0.3794], ["C", 0.6667, 0.6667, 0.3794], ["C", 0.8333, 0.0, 0.3794], ["C", 0.6667, 0.1667, 0.3794], ["C", 0.8333, 0.5, 0.3794], ["C", 0.0, 0.8333, 0.3794], ["C", 0.0, 0.3333, 0.3794], ["H", 0.1667, 0.6667, 0.3551], ["H", 0.3333, 0.0, 0.3551], ["H", 0.1667, 0.1667, 0.3551], ["H", 0.3333, 0.5, 0.3551], ["H", 0.5, 0.8333, 0.3551], ["H", 0.5, 0.3333, 0.3551], ["H", 0.6667, 0.6667, 0.3551], ["H", 0.8333, 0.0, 0.3551], ["H", 0.6667, 0.1667, 0.3551], ["H", 0.8333, 0.5, 0.3551], ["H", 0.0, 0.8333, 0.3551], ["H", 0.0, 0.3333, 0.3551], ["Si", 0.0013, 0.5042, 0.0007], ["Si", 0.1666, 0.8379, 0.0004], ["Si", 0.9979, 0.002, 0.9988], ["Si", 0.1687, 0.3417, 0.999], ["Si", 0.3332, 0.6725, 0.0017], ["Si", 0.3329, 0.1715, 0.9986], ["Si", 0.5022, 0.5061, 0.0002], ["Si", 0.6656, 0.8334, 0.9989], ["Si", 0.4986, 0.0018, 0.9995], ["Si", 0.6668, 0.3334, 0.9999], ["Si", 0.8378, 0.6702, 0.9987], ["Si", 0.8348, 0.1679, 0.9996], ["C", 0.1658, 0.6705, 0.0153], ["C", 0.3335, 0.0044, 0.0137], ["C", 0.1652, 0.1708, 0.0126], ["C", 0.3353, 0.5047, 0.0145], ["C", 0.5014, 0.837, 0.0143], ["C", 0.5012, 0.3373, 0.0138], ["C", 0.6703, 0.6697, 0.0137], ["C", 0.8319, 0.0003, 0.0137], ["C", 0.6668, 0.1676, 0.014], ["C", 0.8333, 0.5015, 0.0136], ["C", 0.0001, 0.8372, 0.0142], ["C", 0.0005, 0.3365, 0.0139], ["Si", 0.1663, 0.6673, 0.0576], ["Si", 0.3334, 0.001, 0.0568], ["Si", 0.1662, 0.1674, 0.0563], ["Si", 0.3336, 0.5004, 0.0572], ["Si", 0.5006, 0.8343, 0.0571], ["Si", 0.5002, 0.3339, 0.0568], ["Si", 0.6676, 0.6673, 0.0568], ["Si", 0.8329, 0.9997, 0.0567], ["Si", 0.6666, 0.1667, 0.0569], ["Si", 0.8332, 0.5003, 0.0569], ["Si", 0.9998, 0.8341, 0.057], ["Si", 0.0001, 0.3338, 0.057], ["C", 0.1667, 0.5, 0.0714], ["C", 0.3333, 0.8333, 0.0714], ["C", 0.1667, 1.0, 0.0714], ["C", 0.3333, 0.3333, 0.0714], ["C", 0.5, 0.6667, 0.0714], ["C", 0.5, 0.1667, 0.0714], ["C", 0.6667, 0.5, 0.0714], ["C", 0.8333, 0.8333, 0.0714], ["C", 0.6667, 1.0, 0.0714], ["C", 0.8333, 0.3333, 0.0714], ["C", 0.0, 0.6667, 0.0714], ["C", 0.0, 0.1667, 0.0714], ["Si", 0.1667, 0.5, 0.1144], ["Si", 0.3333, 0.8333, 0.1144], ["Si", 0.1667, 1.0, 0.1144], ["Si", 0.3333, 0.3333, 0.1144], ["Si", 0.5, 0.6667, 0.1144], ["Si", 0.5, 0.1667, 0.1144], ["Si", 0.6667, 0.5, 0.1144], ["Si", 0.8333, 0.8333, 0.1144], ["Si", 0.6667, 1.0, 0.1144], ["Si", 0.8333, 0.3333, 0.1144], ["Si", 0.0, 0.6667, 0.1144], ["Si", 0.0, 0.1667, 0.1144], ["C", 0.1667, 0.6667, 0.1287], ["C", 0.3333, 0.0, 0.1287], ["C", 0.1667, 0.1667, 0.1287], ["C", 0.3333, 0.5, 0.1287], ["C", 0.5, 0.8333, 0.1287], ["C", 0.5, 0.3333, 0.1287], ["C", 0.6667, 0.6667, 0.1287], ["C", 0.8333, 0.0, 0.1287], ["C", 0.6667, 0.1667, 0.1287], ["C", 0.8333, 0.5, 0.1287], ["C", 0.0, 0.8333, 0.1287], ["C", 0.0, 0.3333, 0.1287], ["Si", 0.1667, 0.6667, 0.1716], ["Si", 0.3333, 0.0, 0.1716], ["Si", 0.1667, 0.1667, 0.1716], ["Si", 0.3333, 0.5, 0.1716], ["Si", 0.5, 0.8333, 0.1716], ["Si", 0.5, 0.3333, 0.1716], ["Si", 0.6667, 0.6667, 0.1716], ["Si", 0.8333, 0.0, 0.1716], ["Si", 0.6667, 0.1667, 0.1716], ["Si", 0.8333, 0.5, 0.1716], ["Si", 0.0, 0.8333, 0.1716], ["Si", 0.0, 0.3333, 0.1716], ["C", 1.0, 0.5, 0.1857], ["C", 0.1667, 0.8333, 0.1857], ["C", 0.0, 0.0, 0.1857], ["C", 0.1667, 0.3333, 0.1857], ["C", 0.3333, 0.6667, 0.1857], ["C", 0.3333, 0.1667, 0.1857], ["C", 0.5, 0.5, 0.1857], ["C", 0.6667, 0.8333, 0.1857], ["C", 0.5, 1.0, 0.1857], ["C", 0.6667, 0.3333, 0.1857], ["C", 0.8333, 0.6667, 0.1857], ["C", 0.8333, 0.1667, 0.1857], ["Si", 1.0, 0.5, 0.2288], ["Si", 0.1667, 0.8333, 0.2288], ["Si", 0.0, 0.0, 0.2288], ["Si", 0.1667, 0.3333, 0.2288], ["Si", 0.3333, 0.6667, 0.2288], ["Si", 0.3333, 0.1667, 0.2288], ["Si", 0.5, 0.5, 0.2288], ["Si", 0.6667, 0.8333, 0.2288], ["Si", 0.5, 1.0, 0.2288], ["Si", 0.6667, 0.3333, 0.2288], ["Si", 0.8333, 0.6667, 0.2288], ["Si", 0.8333, 0.1667, 0.2288], ["C", 0.1667, 0.6667, 0.2431], ["C", 0.3333, 0.0, 0.2431], ["C", 0.1667, 0.1667, 0.2431], ["C", 0.3333, 0.5, 0.2431], ["C", 0.5, 0.8333, 0.2431], ["C", 0.5, 0.3333, 0.2431], ["C", 0.6667, 0.6667, 0.2431], ["C", 0.8333, 0.0, 0.2431], ["C", 0.6667, 0.1667, 0.2431], ["C", 0.8333, 0.5, 0.2431], ["C", 0.0, 0.8333, 0.2431], ["C", 0.0, 0.3333, 0.2431], ["H", 0.1667, 0.6667, 0.2674], ["H", 0.3333, 0.0, 0.2674], ["H", 0.1667, 0.1667, 0.2674], ["H", 0.3333, 0.5, 0.2674], ["H", 0.5, 0.8333, 0.2674], ["H", 0.5, 0.3333, 0.2674], ["H", 0.6667, 0.6667, 0.2674], ["H", 0.8333, 0.0, 0.2674], ["H", 0.6667, 0.1667, 0.2674], ["H", 0.8333, 0.5, 0.2674], ["H", 0.0, 0.8333, 0.2674], ["H", 0.0, 0.3333, 0.2674], ["Ti", 0.9208, 0.9416, 0.9227], ["Ti", 0.1704, 0.5277, 0.9406], ["O", 0.6588, 0.3314, 0.661], ["O", 0.2047, 0.4788, 0.7128], ["Ti", 0.5722, 0.6688, 0.9309], ["O", 0.4921, 0.4934, 0.66], ["O", 0.7435, 0.2417, 0.7298], ["O", 0.9838, 0.3153, 0.8525], ["Sc", 0.6829, 0.1578, 0.9378], ["Ti", 0.0312, 0.4108, 0.6939], ["Ti", 0.9805, 0.9206, 0.8185], ["O", 0.4245, 0.6723, 0.9148], ["O", 0.9167, 0.251, 0.7912], ["Sc", 0.659, 0.3909, 0.8148], ["Sc", 0.5369, 0.5225, 0.7462], ["O", 0.7584, 0.2671, 0.8957], ["O", 0.639, 0.9689, 0.7062], ["O", 0.8211, 0.4362, 0.8446], ["Ti", 0.7405, 0.2238, 0.7683], ["O", 0.9783, 0.0934, 0.8965], ["O", 0.2124, 0.8515, 0.7245], ["O", 0.6539, 0.8148, 0.9618], ["O", 0.6039, 0.7219, 0.7704], ["O", 0.5795, 0.5159, 0.9063], ["Sc", 0.8891, 0.6283, 0.7665], ["O", 0.855, 0.7567, 0.8407], ["O", 0.8852, 0.5643, 0.9026], ["O", 0.5006, 0.7024, 0.8227], ["O", 0.4013, 0.7981, 0.7664], ["O", 0.4984, 0.0002, 0.9622], ["O", 0.5808, 0.9989, 0.9077], ["O", 0.7716, 0.9098, 0.8173], ["Sc", 0.0045, 0.4844, 0.8138], ["O", 0.7997, 0.1456, 0.6592], ["O", 0.9433, 0.8402, 0.7812], ["O", 0.0533, 0.1228, 0.8186], ["O", 0.4788, 0.0071, 0.6603], ["O", 0.5065, 0.5138, 0.9625], ["O", 0.0633, 0.41, 0.9064], ["Sc", 0.3705, 0.6104, 0.7862], ["O", 0.9754, 0.2154, 0.7023], ["Ti", 0.6704, 0.6968, 0.8146], ["Sc", 0.5469, 0.1057, 0.8748], ["Sc", 0.5623, 0.9109, 0.807], ["O", 0.1099, 0.174, 0.7486], ["O", 0.3507, 0.1836, 0.6588], ["O", 0.9435, 0.4979, 0.7143], ["Ti", 0.8465, 0.5853, 0.6976], ["O", 0.4772, 0.1731, 0.7067], ["O", 0.3499, 0.6603, 0.6602], ["O", 0.7428, 0.794, 0.9065], ["Ti", 0.0204, 0.7087, 0.9354], ["O", 0.4774, 0.2354, 0.8397], ["O", 0.658, 0.4795, 0.7131], ["Sc", 0.5049, 0.3368, 0.9393], ["O", 0.1697, 0.6853, 0.9189], ["O", 0.265, 0.3369, 0.8738], ["O", 0.2364, 0.9979, 0.7719], ["Sc", 0.859, 0.1274, 0.8283], ["O", 0.1023, 0.6337, 0.8491], ["Sc", 0.0549, 0.9517, 0.7407], ["Ti", 0.9046, 0.4263, 0.8808], ["O", 0.3231, 0.6789, 0.9647], ["O", 0.6839, 0.5572, 0.7862], ["O", 0.1779, 0.4786, 0.8014], ["O", 0.6794, 0.0146, 0.7685], ["O", 0.0021, 0.4876, 0.6588], ["O", 0.8376, 0.6572, 0.6604], ["Ti", 0.2229, 0.8247, 0.8495], ["O", 0.1746, 0.3783, 0.9623], ["O", 0.1543, 0.9441, 0.8348], ["O", 0.1589, 0.8337, 0.9633], ["O", 0.9858, 0.9966, 0.9615], ["O", 0.6894, 0.8473, 0.6594], ["Ti", 0.2465, 0.8289, 0.763], ["O", 0.3626, 0.8996, 0.8175], ["O", 0.3407, 0.912, 0.8811], ["O", 0.5667, 0.2022, 0.7857], ["Sc", 0.7742, 0.6487, 0.8812], ["O", 0.1585, 0.0675, 0.703], ["Ti", 0.1608, 0.2351, 0.7092], ["O", 0.6615, 0.3218, 0.9621], ["Sc", 0.2934, 0.9865, 0.6871], ["O", 0.4861, 0.2317, 0.9007], ["O", 0.0095, 0.8446, 0.9097], ["O", 0.0159, 0.5208, 0.9627], ["Sc", 0.4606, 0.3656, 0.8716], ["O", 0.9719, 0.0109, 0.6592], ["Sc", 0.6445, 0.1479, 0.6897], ["Ti", 0.6545, 0.8742, 0.7391], ["O", 0.8586, 0.6729, 0.9616], ["O", 0.8292, 0.4282, 0.7839], ["Sc", 0.3919, 0.8463, 0.9257], ["O", 0.0868, 0.6755, 0.7813], ["O", 0.6528, 0.0756, 0.8369], ["O", 0.3644, 0.427, 0.7734], ["O", 0.1636, 0.8404, 0.6588], ["Sc", 0.3685, 0.0874, 0.8072], ["Ti", 0.0849, 0.2808, 0.8828], ["Ti", 0.3792, 0.5509, 0.688], ["O", 0.1814, 0.3515, 0.6624], ["Sc", 0.1351, 0.2846, 0.7868], ["O", 0.836, 0.9244, 0.7235], ["Ti", 0.4981, 0.3267, 0.6864], ["Ti", 0.8238, 0.9964, 0.6835], ["O", 0.8344, 0.165, 0.9628], ["O", 0.3732, 0.3716, 0.7102], ["O", 0.6136, 0.5349, 0.8441], ["O", 0.3403, 0.1877, 0.9621], ["O", 0.5123, 0.6643, 0.7165], ["O", 0.9145, 0.7273, 0.7256]]}, "structure_after_r2scan": {"lattice_angstrom": [[9.228, 5.328, 0.0], [-9.228, 5.328, 0.0], [0.0, 0.0, 44.026]], "sites_fractional": [["Si", 0.9983, 0.4978, 0.6232], ["Si", 0.1645, 0.8321, 0.6223], ["Si", 0.9973, 0.9998, 0.6222], ["Si", 0.1672, 0.3361, 0.624], ["Si", 0.3361, 0.6651, 0.6233], ["Si", 0.3346, 0.1669, 0.6216], ["Si", 0.4986, 0.4979, 0.6221], ["Si", 0.67, 0.834, 0.6223], ["Si", 0.4953, 0.9976, 0.6231], ["Si", 0.6666, 0.3317, 0.6223], ["Si", 0.8336, 0.6642, 0.6228], ["Si", 0.8292, 0.1628, 0.6225], ["C", 0.1671, 0.6644, 0.6095], ["C", 0.3315, 0.9988, 0.6077], ["C", 0.1667, 0.1678, 0.6095], ["C", 0.3332, 0.499, 0.6081], ["C", 0.5007, 0.8331, 0.6092], ["C", 0.5015, 0.3335, 0.6079], ["C", 0.6664, 0.665, 0.609], ["C", 0.8327, 0.0005, 0.6073], ["C", 0.6641, 0.1644, 0.6086], ["C", 0.8331, 0.4981, 0.6084], ["C", 0.9978, 0.8326, 0.6085], ["C", 0.9981, 0.331, 0.6093], ["Si", 0.1669, 0.6659, 0.5659], ["Si", 0.333, 0.9997, 0.5652], ["Si", 0.1665, 0.167, 0.5658], ["Si", 0.3331, 0.4997, 0.5654], ["Si", 0.5, 0.8333, 0.5657], ["Si", 0.5005, 0.3335, 0.5651], ["Si", 0.6666, 0.6663, 0.5656], ["Si", 0.8331, 0.0002, 0.565], ["Si", 0.6661, 0.1661, 0.5655], ["Si", 0.8333, 0.4995, 0.5654], ["Si", 0.9994, 0.8332, 0.5655], ["Si", 0.9996, 0.3327, 0.5658], ["C", 0.1667, 0.5, 0.5511], ["C", 0.3333, 0.8333, 0.5511], ["C", 0.1667, 1.0, 0.5511], ["C", 0.3333, 0.3333, 0.5511], ["C", 0.5, 0.6667, 0.5511], ["C", 0.5, 0.1667, 0.5511], ["C", 0.6667, 0.5, 0.5511], ["C", 0.8333, 0.8333, 0.5511], ["C", 0.6667, 1.0, 0.5511], ["C", 0.8333, 0.3333, 0.5511], ["C", 0.0, 0.6667, 0.5511], ["C", 0.0, 0.1667, 0.5511], ["Si", 0.1667, 0.5, 0.5081], ["Si", 0.3333, 0.8333, 0.5081], ["Si", 0.1667, 1.0, 0.5081], ["Si", 0.3333, 0.3333, 0.5081], ["Si", 0.5, 0.6667, 0.5081], ["Si", 0.5, 0.1667, 0.5081], ["Si", 0.6667, 0.5, 0.5081], ["Si", 0.8333, 0.8333, 0.5081], ["Si", 0.6667, 1.0, 0.5081], ["Si", 0.8333, 0.3333, 0.5081], ["Si", 0.0, 0.6667, 0.5081], ["Si", 0.0, 0.1667, 0.5081], ["C", 0.1667, 0.6667, 0.4937], ["C", 0.3333, 0.0, 0.4937], ["C", 0.1667, 0.1667, 0.4937], ["C", 0.3333, 0.5, 0.4937], ["C", 0.5, 0.8333, 0.4937], ["C", 0.5, 0.3333, 0.4937], ["C", 0.6667, 0.6667, 0.4937], ["C", 0.8333, 0.0, 0.4937], ["C", 0.6667, 0.1667, 0.4937], ["C", 0.8333, 0.5, 0.4937], ["C", 0.0, 0.8333, 0.4937], ["C", 0.0, 0.3333, 0.4937], ["Si", 0.1667, 0.6667, 0.4509], ["Si", 0.3333, 0.0, 0.4509], ["Si", 0.1667, 0.1667, 0.4509], ["Si", 0.3333, 0.5, 0.4509], ["Si", 0.5, 0.8333, 0.4509], ["Si", 0.5, 0.3333, 0.4509], ["Si", 0.6667, 0.6667, 0.4509], ["Si", 0.8333, 0.0, 0.4509], ["Si", 0.6667, 0.1667, 0.4509], ["Si", 0.8333, 0.5, 0.4509], ["Si", 0.0, 0.8333, 0.4509], ["Si", 0.0, 0.3333, 0.4509], ["C", 1.0, 0.5, 0.4367], ["C", 0.1667, 0.8333, 0.4367], ["C", 0.0, 0.0, 0.4367], ["C", 0.1667, 0.3333, 0.4367], ["C", 0.3333, 0.6667, 0.4367], ["C", 0.3333, 0.1667, 0.4367], ["C", 0.5, 0.5, 0.4367], ["C", 0.6667, 0.8333, 0.4367], ["C", 0.5, 1.0, 0.4367], ["C", 0.6667, 0.3333, 0.4367], ["C", 0.8333, 0.6667, 0.4367], ["C", 0.8333, 0.1667, 0.4367], ["Si", 1.0, 0.5, 0.3937], ["Si", 0.1667, 0.8333, 0.3937], ["Si", 0.0, 0.0, 0.3937], ["Si", 0.1667, 0.3333, 0.3937], ["Si", 0.3333, 0.6667, 0.3937], ["Si", 0.3333, 0.1667, 0.3937], ["Si", 0.5, 0.5, 0.3937], ["Si", 0.6667, 0.8333, 0.3937], ["Si", 0.5, 1.0, 0.3937], ["Si", 0.6667, 0.3333, 0.3937], ["Si", 0.8333, 0.6667, 0.3937], ["Si", 0.8333, 0.1667, 0.3937], ["C", 0.1667, 0.6667, 0.3794], ["C", 0.3333, 0.0, 0.3794], ["C", 0.1667, 0.1667, 0.3794], ["C", 0.3333, 0.5, 0.3794], ["C", 0.5, 0.8333, 0.3794], ["C", 0.5, 0.3333, 0.3794], ["C", 0.6667, 0.6667, 0.3794], ["C", 0.8333, 0.0, 0.3794], ["C", 0.6667, 0.1667, 0.3794], ["C", 0.8333, 0.5, 0.3794], ["C", 0.0, 0.8333, 0.3794], ["C", 0.0, 0.3333, 0.3794], ["H", 0.1667, 0.6667, 0.3551], ["H", 0.3333, 0.0, 0.3551], ["H", 0.1667, 0.1667, 0.3551], ["H", 0.3333, 0.5, 0.3551], ["H", 0.5, 0.8333, 0.3551], ["H", 0.5, 0.3333, 0.3551], ["H", 0.6667, 0.6667, 0.3551], ["H", 0.8333, 0.0, 0.3551], ["H", 0.6667, 0.1667, 0.3551], ["H", 0.8333, 0.5, 0.3551], ["H", 0.0, 0.8333, 0.3551], ["H", 0.0, 0.3333, 0.3551], ["Si", 0.0016, 0.5011, 0.0008], ["Si", 0.1662, 0.8346, 0.0006], ["Si", 0.9972, 0.9985, 0.9987], ["Si", 0.1685, 0.3384, 0.9994], ["Si", 0.3334, 0.6696, 0.0021], ["Si", 0.3326, 0.168, 0.9986], ["Si", 0.5022, 0.5021, 0.0004], ["Si", 0.6644, 0.8293, 0.9988], ["Si", 0.4985, 0.9991, 0.9996], ["Si", 0.667, 0.3308, 0.0002], ["Si", 0.8375, 0.6666, 0.9988], ["Si", 0.8342, 0.1654, 0.9996], ["C", 0.1658, 0.6678, 0.0153], ["C", 0.3331, 0.0014, 0.0136], ["C", 0.1649, 0.1677, 0.0125], ["C", 0.3357, 0.5021, 0.0144], ["C", 0.5015, 0.8345, 0.0143], ["C", 0.5008, 0.3341, 0.0139], ["C", 0.6701, 0.6667, 0.0136], ["C", 0.8313, 0.9974, 0.0133], ["C", 0.6666, 0.1652, 0.0141], ["C", 0.8337, 0.499, 0.0136], ["C", 0.9999, 0.8345, 0.014], ["C", 0.0004, 0.3338, 0.014], ["Si", 0.1662, 0.6668, 0.0576], ["Si", 0.3332, 0.0003, 0.0568], ["Si", 0.166, 0.1667, 0.0563], ["Si", 0.3338, 0.5001, 0.0573], ["Si", 0.5007, 0.8339, 0.0571], ["Si", 0.5001, 0.3333, 0.0569], ["Si", 0.6677, 0.6668, 0.0568], ["Si", 0.8326, 0.999, 0.0566], ["Si", 0.6664, 0.1661, 0.057], ["Si", 0.8333, 0.4998, 0.0569], ["Si", 0.9996, 0.8336, 0.0569], ["Si", 1.0, 0.3333, 0.057], ["C", 0.1667, 0.5, 0.0714], ["C", 0.3333, 0.8333, 0.0714], ["C", 0.1667, 1.0, 0.0714], ["C", 0.3333, 0.3333, 0.0714], ["C", 0.5, 0.6667, 0.0714], ["C", 0.5, 0.1667, 0.0714], ["C", 0.6667, 0.5, 0.0714], ["C", 0.8333, 0.8333, 0.0714], ["C", 0.6667, 1.0, 0.0714], ["C", 0.8333, 0.3333, 0.0714], ["C", 0.0, 0.6667, 0.0714], ["C", 0.0, 0.1667, 0.0714], ["Si", 0.1667, 0.5, 0.1144], ["Si", 0.3333, 0.8333, 0.1144], ["Si", 0.1667, 1.0, 0.1144], ["Si", 0.3333, 0.3333, 0.1144], ["Si", 0.5, 0.6667, 0.1144], ["Si", 0.5, 0.1667, 0.1144], ["Si", 0.6667, 0.5, 0.1144], ["Si", 0.8333, 0.8333, 0.1144], ["Si", 0.6667, 1.0, 0.1144], ["Si", 0.8333, 0.3333, 0.1144], ["Si", 0.0, 0.6667, 0.1144], ["Si", 0.0, 0.1667, 0.1144], ["C", 0.1667, 0.6667, 0.1287], ["C", 0.3333, 0.0, 0.1287], ["C", 0.1667, 0.1667, 0.1287], ["C", 0.3333, 0.5, 0.1287], ["C", 0.5, 0.8333, 0.1287], ["C", 0.5, 0.3333, 0.1287], ["C", 0.6667, 0.6667, 0.1287], ["C", 0.8333, 0.0, 0.1287], ["C", 0.6667, 0.1667, 0.1287], ["C", 0.8333, 0.5, 0.1287], ["C", 0.0, 0.8333, 0.1287], ["C", 0.0, 0.3333, 0.1287], ["Si", 0.1667, 0.6667, 0.1716], ["Si", 0.3333, 0.0, 0.1716], ["Si", 0.1667, 0.1667, 0.1716], ["Si", 0.3333, 0.5, 0.1716], ["Si", 0.5, 0.8333, 0.1716], ["Si", 0.5, 0.3333, 0.1716], ["Si", 0.6667, 0.6667, 0.1716], ["Si", 0.8333, 0.0, 0.1716], ["Si", 0.6667, 0.1667, 0.1716], ["Si", 0.8333, 0.5, 0.1716], ["Si", 0.0, 0.8333, 0.1716], ["Si", 0.0, 0.3333, 0.1716], ["C", 1.0, 0.5, 0.1857], ["C", 0.1667, 0.8333, 0.1857], ["C", 0.0, 0.0, 0.1857], ["C", 0.1667, 0.3333, 0.1857], ["C", 0.3333, 0.6667, 0.1857], ["C", 0.3333, 0.1667, 0.1857], ["C", 0.5, 0.5, 0.1857], ["C", 0.6667, 0.8333, 0.1857], ["C", 0.5, 1.0, 0.1857], ["C", 0.6667, 0.3333, 0.1857], ["C", 0.8333, 0.6667, 0.1857], ["C", 0.8333, 0.1667, 0.1857], ["Si", 1.0, 0.5, 0.2288], ["Si", 0.1667, 0.8333, 0.2288], ["Si", 0.0, 0.0, 0.2288], ["Si", 0.1667, 0.3333, 0.2288], ["Si", 0.3333, 0.6667, 0.2288], ["Si", 0.3333, 0.1667, 0.2288], ["Si", 0.5, 0.5, 0.2288], ["Si", 0.6667, 0.8333, 0.2288], ["Si", 0.5, 1.0, 0.2288], ["Si", 0.6667, 0.3333, 0.2288], ["Si", 0.8333, 0.6667, 0.2288], ["Si", 0.8333, 0.1667, 0.2288], ["C", 0.1667, 0.6667, 0.2431], ["C", 0.3333, 0.0, 0.2431], ["C", 0.1667, 0.1667, 0.2431], ["C", 0.3333, 0.5, 0.2431], ["C", 0.5, 0.8333, 0.2431], ["C", 0.5, 0.3333, 0.2431], ["C", 0.6667, 0.6667, 0.2431], ["C", 0.8333, 0.0, 0.2431], ["C", 0.6667, 0.1667, 0.2431], ["C", 0.8333, 0.5, 0.2431], ["C", 0.0, 0.8333, 0.2431], ["C", 0.0, 0.3333, 0.2431], ["H", 0.1667, 0.6667, 0.2674], ["H", 0.3333, 0.0, 0.2674], ["H", 0.1667, 0.1667, 0.2674], ["H", 0.3333, 0.5, 0.2674], ["H", 0.5, 0.8333, 0.2674], ["H", 0.5, 0.3333, 0.2674], ["H", 0.6667, 0.6667, 0.2674], ["H", 0.8333, 0.0, 0.2674], ["H", 0.6667, 0.1667, 0.2674], ["H", 0.8333, 0.5, 0.2674], ["H", 0.0, 0.8333, 0.2674], ["H", 0.0, 0.3333, 0.2674], ["Ti", 0.9203, 0.9269, 0.9229], ["Ti", 0.1767, 0.5228, 0.9409], ["O", 0.6624, 0.3259, 0.6606], ["O", 0.2063, 0.4672, 0.7133], ["Ti", 0.5749, 0.6581, 0.9311], ["O", 0.4884, 0.4838, 0.6598], ["O", 0.744, 0.2149, 0.7314], ["O", 0.0077, 0.292, 0.8528], ["Sc", 0.6832, 0.1562, 0.9377], ["Ti", 0.0367, 0.3915, 0.6928], ["Ti", 0.9973, 0.8846, 0.8171], ["O", 0.4233, 0.6571, 0.9157], ["O", 0.9319, 0.2189, 0.7938], ["Sc", 0.6732, 0.3637, 0.8142], ["Sc", 0.5512, 0.5046, 0.7451], ["O", 0.7805, 0.2492, 0.8953], ["O", 0.6463, 0.9578, 0.7068], ["O", 0.8341, 0.4024, 0.8434], ["Ti", 0.7531, 0.1914, 0.7694], ["O", 0.9809, 0.0768, 0.8958], ["O", 0.2185, 0.8363, 0.7235], ["O", 0.6494, 0.8052, 0.9616], ["O", 0.6168, 0.6961, 0.7695], ["O", 0.5852, 0.5047, 0.9058], ["Sc", 0.9033, 0.5831, 0.7614], ["O", 0.869, 0.7305, 0.8406], ["O", 0.8895, 0.5453, 0.9016], ["O", 0.5157, 0.6715, 0.8214], ["O", 0.4151, 0.7746, 0.7646], ["O", 0.4988, 0.9971, 0.9623], ["O", 0.5918, 0.9851, 0.9095], ["O", 0.7854, 0.879, 0.8161], ["Sc", 0.0167, 0.4505, 0.8142], ["O", 0.8136, 0.1501, 0.6606], ["O", 0.9566, 0.8007, 0.7799], ["O", 0.0688, 0.0863, 0.8196], ["O", 0.4844, 0.0004, 0.6603], ["O", 0.5093, 0.5055, 0.9625], ["O", 0.0812, 0.4048, 0.9059], ["Sc", 0.3794, 0.5847, 0.7852], ["O", 0.9881, 0.1992, 0.7046], ["Ti", 0.6852, 0.6675, 0.8125], ["Sc", 0.5678, 0.0872, 0.8748], ["Sc", 0.5832, 0.8836, 0.8076], ["O", 0.1143, 0.1396, 0.7519], ["O", 0.3521, 0.1753, 0.6588], ["O", 0.9431, 0.4671, 0.7161], ["Ti", 0.8581, 0.5611, 0.6932], ["O", 0.4829, 0.1641, 0.7066], ["O", 0.3533, 0.6561, 0.6607], ["O", 0.7432, 0.7829, 0.9063], ["Ti", 0.0211, 0.6947, 0.9366], ["O", 0.4906, 0.207, 0.8403], ["O", 0.668, 0.4645, 0.7112], ["Sc", 0.505, 0.3278, 0.9392], ["O", 0.1738, 0.6786, 0.9187], ["O", 0.2814, 0.3098, 0.8779], ["O", 0.2492, 0.9664, 0.7731], ["Sc", 0.8784, 0.0952, 0.8315], ["O", 0.1125, 0.601, 0.85], ["Sc", 0.0621, 0.9151, 0.7396], ["Ti", 0.9215, 0.4135, 0.8807], ["O", 0.3243, 0.6749, 0.965], ["O", 0.6991, 0.5271, 0.7839], ["O", 0.1953, 0.4501, 0.8036], ["O", 0.6909, 0.9855, 0.7685], ["O", 0.9868, 0.4893, 0.6609], ["O", 0.8353, 0.6509, 0.6599], ["Ti", 0.2403, 0.7927, 0.8504], ["O", 0.1758, 0.373, 0.9626], ["O", 0.1692, 0.9057, 0.8344], ["O", 0.1573, 0.8263, 0.9633], ["O", 0.9848, 0.9887, 0.9612], ["O", 0.6929, 0.8459, 0.6592], ["Ti", 0.2589, 0.8022, 0.7611], ["O", 0.3809, 0.8658, 0.8189], ["O", 0.3565, 0.8955, 0.8812], ["O", 0.5818, 0.1674, 0.7878], ["Sc", 0.7839, 0.639, 0.8825], ["O", 0.1632, 0.0507, 0.7041], ["Ti", 0.1677, 0.2155, 0.7144], ["O", 0.6621, 0.3191, 0.9625], ["Sc", 0.3003, 0.9776, 0.6863], ["O", 0.5159, 0.2211, 0.9022], ["O", 0.0023, 0.8238, 0.9094], ["O", 0.0182, 0.5167, 0.9625], ["Sc", 0.4788, 0.3444, 0.8715], ["O", 0.979, 0.005, 0.6592], ["Sc", 0.6494, 0.1367, 0.69], ["Ti", 0.6538, 0.8467, 0.7373], ["O", 0.8576, 0.666, 0.9615], ["O", 0.8444, 0.396, 0.784], ["Sc", 0.3994, 0.8387, 0.9268], ["O", 0.1022, 0.6421, 0.778], ["O", 0.6722, 0.0437, 0.8385], ["O", 0.3754, 0.4034, 0.7721], ["O", 0.1644, 0.8356, 0.6588], ["Sc", 0.3819, 0.0515, 0.8084], ["Ti", 0.1022, 0.267, 0.885], ["Ti", 0.3773, 0.5392, 0.6875], ["O", 0.1737, 0.3589, 0.6613], ["Sc", 0.148, 0.2543, 0.7898], ["O", 0.8357, 0.897, 0.7216], ["Ti", 0.5029, 0.3172, 0.6858], ["Ti", 0.8318, 0.9855, 0.6838], ["O", 0.8339, 0.1643, 0.9629], ["O", 0.3748, 0.3572, 0.7099], ["O", 0.6288, 0.5075, 0.8428], ["O", 0.3403, 0.1817, 0.962], ["O", 0.515, 0.6475, 0.7162], ["O", 0.927, 0.7004, 0.7222]]}, "definitions": "The barrier for holes is the channel's valence edge less the insulator's, and that for electrons is the insulator's conduction edge less the channel's. By our own rule, the glass's valence edge passes over one filled level for every 20 anions, which in oxides usually puts it 0.2 to 0.7 eV under the highest, and with nitrogen can put it further. Its conduction edge passes over up to as many empty levels that are spread over fewer than ten atoms.", "run_times": ["r²SCAN and HSE06 on the channel's crystal (8 atoms): 8 s on 16 vCPUs (Intel Xeon).", "melt, quench and vibrations of the glass with PET-MAD, 6 runs (110 atoms): 2,311 to 3,301 s each on 4 vCPUs (AMD EPYC).", "r²SCAN relaxation of the glass in the DFT code, 6 runs (110 atoms): 186 to 826 s each on 16 vCPUs (AMD EPYC, Intel Xeon).", "levels of the glass in the DFT code, once with HSE06 and twice with dielectric-dependent PBE0, 6 runs (110 atoms): 238 to 871 s each on 16 vCPUs (AMD EPYC, Intel Xeon).", "melt and quench of the insulator on the channel with PET-MAD, 10 runs (279 atoms): 849 to 1,661 s each on 16 vCPUs (AMD EPYC, Intel Xeon).", "r²SCAN relaxation of the stack in the DFT code, 10 runs (375 atoms): 186 to 400 s each on 16 vCPUs (AMD EPYC, Intel Xeon)."]}